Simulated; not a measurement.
{"formula": "BaPaBr6", "space_group": "C2/m", "property": "electric field gradients and quadrupole couplings", "method": {"name": "r²SCAN+rVV10", "program": "dft", "known_error": "In our tests on 74 crystals, none a known magnet or with a U, 83 quadrupole couplings lay typically 10% from the measured ones, but small ones can be far off, and in four salts with nearly degenerate d orbitals Fe's Mössbauer splittings were mostly 1.6 to 3 times too large."}, "notes": ["The gradients are for atoms at rest. Vzz is the tensor's principal value of largest size. A coupling is the size of eQVzz/h, for the isotope's tabulated quadrupole moment Q (Stone, IAEA, INDC(NDS)-0833, 2021). A site's number counts its element's sites in the structure's order.", "Spin–orbit coupling is left out, which can move the gradients at and beside Pa. In our tests it moved some heavy elements' by next to nothing, and Bi's in Bi₂Se₃ by over half.", "The gradients are those of the magnetic state, whose order, uneven filling of the orbitals or slight distortion can give a site a gradient or an asymmetry that the structure's symmetry forbids. Where it makes a site's atoms differ, the largest is given. An NQR line leaves out the hyperfine field of that order, which would split it.", "The remaining notes are on the crystal's structure and ground state.", "Few compounds of Pa have been made, so a missing competing phase is likelier than usual.", "A partly filled 5f shell has several states in r²SCAN, and a calculation can end in one that is up to 0.1 eV per atom above the lowest, with another gap and another ranking of the magnetic orders.", "r²SCAN puts the filled 5f levels of protactinium too high and the empty ones too low, so the real gap may be much wider than r²SCAN's, as it was by 1.5 to 2 eV in our tests of three dioxides.", "With spin–orbit coupling a gap in r²SCAN+rVV10 is usually too narrow, so it needn't be nearer the real one than the gap without.", "r²SCAN+rVV10 can choose the wrong magnetic order, or give one to a crystal that really has none."], "caution": "The crystal's structure or ground state is in some doubt; see the notes after the results.", "structure": {"cell": {"a": 7.718, "b": 11.376, "c": 7.223, "beta": 104.54}, "sites": [["Ba", "2a", 0, 0, 0], ["Pa", "2d", 0, 0.5, 0.5], ["Br", "4i", 0.225, 0, 0.6858], ["Br", "8j", 0.1868, 0.3292, 0.7541]], "relaxed_in": "r²SCAN+rVV10", "starting_structure": "a calculated one from the Alexandria database"}, "values": {"sites": {"Ba": {"Vzz_1e21_V_per_m2": -6.45, "asymmetry": 0.73, "isotope": "137Ba", "quadrupole_coupling_size_MHz": 36.8, "highest_NQR_line_MHz": 20.0}, "Pa": {"Vzz_1e21_V_per_m2": null}, "Br1": {"Vzz_1e21_V_per_m2": 12.2, "asymmetry": 0.18, "Vzz_axis": "towards a neighbouring Pa", "isotope": "79Br", "quadrupole_coupling_size_MHz": 91.3, "highest_NQR_line_MHz": 45.9}, "Br2": {"Vzz_1e21_V_per_m2": -7.3, "asymmetry": 0.74, "Vzz_axis": "at 87° to its shortest bond (to Pa)", "isotope": "79Br", "quadrupole_coupling_size_MHz": 54.5, "highest_NQR_line_MHz": 29.7}}}, "ground_state": {"method": "r²SCAN+rVV10", "program": "dft", "energy_above_hull_meV_per_atom": 57, "magnetic_order": "ferromagnetic", "kind_of_order_is_decided_in_this_method": false}, "notes_on_the_results": {"notes": ["In 10²¹ V/m², Vzz comes out as −5.89 (asymmetry 0.79) at Pa. That isn't given as a value, since the f shell may be partly filled, and this calculation can't be relied on for which of its orbitals are filled.", "By Löwdin's projections, Br1's p orbital along the axis of Vzz holds 1.68 electrons, and the two across it 1.82 each on average; Br2's p orbital along the axis of Vzz holds 1.83 electrons, and the two across it 1.75 each on average. These counts move charge from anions to cations, so they compare only between sites with like neighbours, and to about 0.03 electron. In our tests an imbalance of under 0.2 electron followed the gradient poorly.", "The remaining notes are on the crystal's structure and ground state.", "The ground state's moments on protactinium are the spins alone, without the orbital moments that spin–orbit coupling brings. The real moments on protactinium, and their order, may be quite different, or they may vanish.", "The magnetic order is undecided, since the lowest states are too close to rank with confidence.", "The gap depends on the order: in r²SCAN+rVV10 and on the same k-points, another state, with opposed spins and no net moment, has a gap that is 0.07 eV wider."]}, "run_times": {"this_property": ["r²SCAN+rVV10 single point with electric field gradients (8 atoms, 128 k-points, spin-polarised): 51 s on 16 vCPUs (Intel Xeon).", "r²SCAN+rVV10 single point (8 atoms, 128 k-points, spin-polarised): 36 s on 16 vCPUs (Intel Xeon).", "Together these used 23 vCPU-minutes."]}}